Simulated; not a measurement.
{"formula": "Sb3As", "space_group": "Pmm2", "property": "Mössbauer parameters", "of": {"nucleus": "121Sb"}, "method": {"name": "r²SCAN+rVV10", "program": "dft", "known_error": "In our tests its isomer shifts missed 16 measured ones by 0.5 mm/s on average, and its quadrupole couplings missed 83 measured ones of various elements, three of them Sb's, by 10% in the median."}, "notes": ["The parameters are for atoms at rest. Velocities are for the γ ray of 37.13 keV. The coupling is eQVzz, for the ground level's tabulated quadrupole moment Q of −543 mb (Stone, IAEA, INDC(NDS)-0833, 2021). A site's number counts its element's sites in the structure's order.", "The isomer shift is against InSb, from the density at the nucleus by a straight line that is fitted to the measured shifts of 16 sites. In our tests that line put InSb itself at +0.47 mm/s, and not at zero. How well it ranks similar crystals hasn't been tested.", "Spin–orbit coupling is left out, which can move the gradients at and beside Sb. In our tests it moved some heavy elements' by next to nothing, and Bi's in Bi₂Se₃ by over half."], "structure": {"cell": {"a": 4.139, "b": 6.025, "c": 4.54}, "sites": [["Sb", "1a", 0, 0, 0], ["Sb", "1b", 0, 0.5, 0.1038], ["Sb", "1c", 0.5, 0, 0.5686], ["As", "1d", 0.5, 0.5, 0.4913]], "relaxed_in": "r²SCAN+rVV10", "starting_structure": "a calculated one from the Alexandria database"}, "values": {"sites": {"Sb1": {"isomer_shift_mm_per_s": -2.27, "quadrupole_coupling_mm_per_s": 0.8, "Vzz_1e21_V_per_m2": -1.82, "asymmetry": 0.71, "Vzz_axis": "along c"}, "Sb2": {"isomer_shift_mm_per_s": -2.97, "quadrupole_coupling_mm_per_s": -3.61, "Vzz_1e21_V_per_m2": 8.23, "asymmetry": 0.15, "Vzz_axis": "along a"}, "Sb3": {"isomer_shift_mm_per_s": -2.94, "quadrupole_coupling_mm_per_s": -1.83, "Vzz_1e21_V_per_m2": 4.17, "asymmetry": 0.76, "Vzz_axis": "along b (towards a neighbouring As)"}}, "mean_isomer_shift_mm_per_s": -2.73}, "ground_state": {"method": "r²SCAN+rVV10", "program": "dft", "energy_above_hull_meV_per_atom": 35, "magnetic_order": "none"}, "notes_on_the_results": {"notes": ["By Löwdin's projections, Sb1's valence shell holds 1.74 s and 3.21 p electrons, of which the p orbital along the axis of Vzz holds 1.08 electrons, and the two across it 1.06 each on average; Sb2's valence shell holds 1.78 s and 3.01 p electrons, of which the p orbital along the axis of Vzz holds 0.92 electrons, and the two across it 1.04 each on average; Sb3's valence shell holds 1.78 s and 3.10 p electrons, of which the p orbital along the axis of Vzz holds 1.03 electrons, and the two across it 1.03 each on average. These counts move charge from anions to cations, so they compare only between sites with like neighbours, and to about 0.03 electron. In our tests an imbalance of under 0.2 electron followed the gradient poorly. In a few test crystals an s electron was worth about −19 mm/s of shift, and a p electron +1."]}, "run_times": {"this_property": ["r²SCAN+rVV10 single point with electric field gradients, 2 runs (4 atoms): 23 s (3,510 k-points) and 48 s (8,892 k-points) on 16 vCPUs (AMD EPYC).", "r²SCAN+rVV10 single point (4 atoms, 1,848 k-points): 18 s on 16 vCPUs (AMD EPYC).", "Together these used 24 vCPU-minutes."]}}